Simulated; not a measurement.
{"title": "The resistivity that Ag's own point defects add", "method": "Plane-wave PAW DFT, at 570 eV with a Fermi–Dirac smearing of 0.1 eV. In a small cell of 64 sites, r²SCAN relaxed each defect from one or more shaken starts with no symmetry, and the lowest end was searched for lower electronic and magnetic states in each functional but LAK, which is run without spin, and only where r²SCAN finds no moment. A moment that gains under 0.01 eV is dropped. That form, and up to two within 0.2 eV of it, were then relaxed with their symmetry held in a large cell of 216 sites at the crystal's own lattice, which chose between them. The resistivity is that of a lone defect in the infinite metal, to all orders in the large cell's self-consistent potential (on 4×4×4 k-points), and is averaged over its equivalent sites and orientations. One at.% is one defect for each 100 of the crystal's atoms. PBEsol, RPBE and LAK take the same structure, scaled to their own volume of the crystal. It's the cold, dilute limit, with no phonons, clusters or Kondo effect, and with no spin–orbit coupling unless that is named.", "our tests": "In our r²SCAN tests on about ten symmetric defects in six good metals, a denser mesh or a smearing of 0.04 eV changed the resistivity by at most 2%, and a cell of half the size by at most 4% (or 5% for one very weak scatterer). On 28 impurities' places, about twice as many fresh starts of the same kinds found nothing lower by more than about 0.01 eV, but other kinds of start often did. The functionals' spread is no bound on the error.", "lab check": "This method passed its lab check on elemental metals. The main method differed from the measured residual resistivities of 67 solutes and vacancies, in 12 elemental metals, by 30% on average, where our limit for passing is 35%. The 6 vacancies were off by a factor of 1.6 on average (5 too high), and the 12 solutes in cobalt by a factor of 1.6 on average (11 too low). The worst was a magnetic solute, too low by a factor of 4.9 in r²SCAN, but within a quarter in three other functionals. The main method differed from 6 less certain values, among them Ru's only two, by a factor of 2.3 on average. We found no measurement for Rh, Ir or a compound.", "host": {"formula": "Ag", "structure": "fcc", "space group": "Fm-3m (225)", "a, b and c in r²SCAN, Å": [4.105, 4.105, 4.105]}, "defects": [{"defect": "a vacancy on the Ag site", "the added resistivity in the dilute limit, in µΩ·cm per at.%, as a mean over directions": {"r²SCAN": 1.61, "PBEsol": 1.61, "RPBE": 1.71, "LAK": 1.65}, "the methods' range, as % of their mean": 6, "that resistivity from the small cell, in r²SCAN": {"relaxed": 1.6, "with the host's atoms left on their sites": 1.69}, "the relaxed defect, in r²SCAN": {"nearest atoms' distances from the empty site, Å (and those of their sites in the perfect crystal)": ["12 Ag at 2.86 (2.90)"], "largest move of a host atom, Å": 0.04, "swelling of the crystal at a fixed number of sites, Å³, from the stress": -5.8}, "search": {"starts": 1}}], "series": ["The resistivity of vacancies in conductors for wiring"], "structures, in r²SCAN": {"crystal": {"primitive vectors, Å": [[0.0, 2.0523, 2.0523], [2.0523, 0.0, 2.0523], [2.0523, 2.0523, 0.0]], "atoms, Å": ["Ag 0 0 0"], "supercell, in primitive vectors": [[6, 0, 0], [0, 6, 0], [0, 0, 6]]}, "a vacancy on the Ag site": {"place in the crystal, Å": [0.0, 0.0, 0.0], "nearest atoms, from there": ["Ag 2.025 2.025 0", "Ag -2.025 -2.025 0", "Ag 2.025 0 2.025", "Ag 0 -2.025 2.025", "Ag -2.025 0 -2.025", "Ag 0 2.025 -2.025", "Ag 0 2.025 2.025", "Ag -2.025 0 2.025", "Ag -2.025 2.025 0", "Ag 0 -2.025 -2.025", "Ag 2.025 0 -2.025", "Ag 2.025 -2.025 0", "Ag 0 0 4.093", "Ag 0 4.093 0", "Ag -4.093 0 0", "Ag 4.093 0 0", "Ag 0 -4.093 0", "Ag 0 0 -4.093"]}}, "run_times": ["r²SCAN relaxation of the perfect crystal (1 atoms): 7 s on 8 vCPUs (AMD EPYC).", "r²SCAN relaxations from several starts, without symmetry, in the DFT code (63 atoms): 502 s on 16 vCPUs (AMD EPYC).", "r²SCAN search for lower electronic states in the DFT code (63 atoms): 293 s on 16 vCPUs (AMD EPYC).", "PBEsol stresses of the perfect crystal, for its volume, in the DFT code (1 atoms): 8 s on 8 vCPUs (AMD EPYC).", "PBEsol search for lower electronic states in the DFT code (63 atoms): 99 s on 16 vCPUs (AMD EPYC).", "RPBE stresses of the perfect crystal, for its volume, in the DFT code (1 atoms): 8 s on 8 vCPUs (AMD EPYC).", "RPBE search for lower electronic states in the DFT code (63 atoms): 102 s on 16 vCPUs (AMD EPYC).", "r²SCAN relaxation (215 atoms): 78 s on 16 vCPUs (AMD EPYC).", "r²SCAN residual resistivity in the DFT code, 3 runs (63 to 215 atoms): 28 to 322 s each on 16 vCPUs (AMD EPYC).", "PBEsol residual resistivity in the DFT code, in which at least one calculation stopped for want of memory: 239 s on 16 vCPUs (AMD EPYC).", "PBEsol residual resistivity in the DFT code (215 atoms): 22 s on one H200.", "RPBE residual resistivity in the DFT code (215 atoms): 270 s on 16 vCPUs (AMD EPYC).", "LAK stresses of the perfect crystal, for its volume, in the DFT code (1 atoms): 7 s on 8 vCPUs (AMD EPYC).", "LAK residual resistivity in the DFT code, in which at least one calculation stopped for want of memory: 241 s on 16 vCPUs (AMD EPYC).", "LAK residual resistivity in the DFT code (215 atoms): 27 s on one H200.", "r²SCAN single point on the perfect supercell in the DFT code, 2 runs (64 to 216 atoms): 25 to 53 s each on 16 vCPUs (AMD EPYC, Intel Xeon).", "PBEsol single point on the perfect supercell in the DFT code (216 atoms): 50 s on 16 vCPUs (AMD EPYC).", "RPBE single point on the perfect supercell in the DFT code (216 atoms): 50 s on 16 vCPUs (AMD EPYC).", "r²SCAN stresses of the perfect crystal, for its volume, in the DFT code (1 atoms): 6 s on 8 vCPUs (AMD EPYC)."]}